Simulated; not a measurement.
{"material": "bilayer NbSe₂Cl₂", "family": "van der Waals bilayers", "design": {"layer": "NbSe2Cl2"}, "joint": "bilayer NbSe₂Cl₂", "method": "Two layers in vacuum, at 0 K, with their atoms and lattice relaxed in r²SCAN+rVV10 (PAW, 500 eV, and 700 eV for the lattice). They are also pressed up to 1.2 Å closer and relaxed again, and the lower minimum is kept. Stiffnesses are those between the layers' centres of mass, with each plane of atoms free to move as a whole, and that for shear is the mean of two directions. The parted layers keep the joint's lattice. Where a crystal has two unlike gaps that alternate, only one is calculated. Band gaps are found on a k-mesh, where any spin–orbit shift is r²SCAN's, and any shift to HSE06 is interpolated from a mesh that may be coarser. Energies and forces have no spin–orbit coupling or dipole correction. No other stacking, magnetic order or charge-density wave is sought.", "check_against_measurements": {"summary": "Against the shear modes of few-layer graphene, hBN and 18 stacks of chalcogenides, measured by Raman scattering or pump and probe, the mean shear stiffness was 38% off in a change between two of them, and it met the check's bar only without Bi₂Te₃ (Zhao et al., 2014), which had been set aside beforehand. It was too low in every case, and by 26 to 62% in the tellurides, among them MnBi₂Te₄ (Bartram et al., 2022), the only magnet or ternary, and one crystal's softer direction was threefold off (Froehlicher et al., 2017). Against breathing modes the normal stiffness was too low in 17 of 20 crystals, and most of its error is from Bi₂Te₃ and MnBi₂Te₄, whose measurements others contradict. The gap was 0.15 Å wider on average than 26 bulk crystals' (Crystallography Open Database), or 0.08 Å without the four whose outermost atoms are pnictogens. The work of separation missed its bar, and at 0.19 J/m² off in a change did no better than predicting none.", "properties": {"shear stiffness": {"bar": "met", "least_change_taken_as_resolved": "40%"}, "normal stiffness": {"bar": "missed, with an error in a change of 76% on all 20 crystals, against a bar of 28%, and 104% for predicting no change", "least_change_taken_as_resolved": "80%"}, "gap between the layers": {"bar": "missed, with an error in a change of 0.33 Å, against a bar of 0.15, and 0.64 for predicting no change", "least_change_taken_as_resolved": "0.35 Å"}}, "failed": {"work of separation": "an error in a change of 0.19 J/m², against a bar of 0.10 and 0.19 for predicting no change"}}, "start": "The layers began as they lie in a library's structure of the crystal, which a learned potential had relaxed. Their gap began at 2.47 Å. Once relaxed, they were pressed 1.2 Å closer and relaxed again, which led to the same energy, within 0.002 J/m².", "spins": "The calculation has no spin polarisation.", "k_mesh": [10, 10], "values": {"normal_stiffness_GPa_per_nm": 44.1, "breathing_mode_per_cm": 29.2, "breathing_mode_share_of_rigid_motion": 0.98, "shear_stiffness_GPa_per_nm": 12.7, "shear_modes_per_cm": [12.6, 17.8], "gap_between_outermost_nuclei_angstrom": 2.216, "nearest_atoms": "Se–Cl", "nearest_distance_angstrom": 3.5, "work_of_separation_J_per_m2": 0.233, "rigid_pull_angstrom_and_J_per_m2": [[-0.359, 0.0423], [-0.179, 0.0088], [0.001, 0.0], [0.181, 0.0063], [0.361, 0.021], [0.541, 0.0398], [0.721, 0.0597], [0.901, 0.0792], [1.081, 0.0973]], "one_layer_as_it_lies_in_the_joint": {"method": "HSE06 plus r²SCAN's spin–orbit shift", "band_gap_eV": 2.11}, "bilayer": {"method": "HSE06 plus r²SCAN's spin–orbit shift", "band_gap_eV": 2.01}}, "structure_before_relaxing": {"lattice_angstrom": [[6.412, 0.0, 0.0], [-3.2125, 5.7573, 0.0], [0.0, 0.0, 25.92]], "symbols": ["Nb", "Se", "Nb", "Se", "Se", "Cl", "Cl", "Cl", "Cl", "Se", "Nb", "Se", "Nb", "Se", "Se", "Cl", "Cl", "Cl", "Cl", "Se"], "positions_angstrom": [[3.199, 4.276, 9.533], [6.378, 0.002, 11.726], [0.001, 1.481, 9.532], [1.251, 5.755, 10.485], [-3.178, 5.755, 7.339], [1.212, 3.339, 8.108], [1.988, 2.418, 10.957], [-1.229, 3.333, 10.963], [4.428, 2.424, 8.102], [1.949, 0.002, 8.58], [0.498, 2.284, 16.388], [0.465, 3.767, 18.581], [0.5, 5.247, 16.387], [-1.45, 3.763, 17.34], [0.533, 3.763, 14.194], [4.923, 1.347, 14.963], [5.699, 0.426, 17.812], [2.483, 1.341, 17.818], [1.727, 0.432, 14.957], [2.448, 3.767, 15.435]], "layer": [0, 0, 0, 0, 0, 0, 0, 0, 0, 0, 1, 1, 1, 1, 1, 1, 1, 1, 1, 1]}, "structure": {"lattice_angstrom": [[6.3394, 0.003, 0.0], [-3.1734, 5.7147, 0.0], [0.0, 0.0, 25.92]], "symbols": ["Nb", "Se", "Nb", "Se", "Se", "Cl", "Cl", "Cl", "Cl", "Se", "Nb", "Se", "Nb", "Se", "Se", "Cl", "Cl", "Cl", "Cl", "Se"], "positions_angstrom": [[3.154, 4.157, 9.67], [6.309, -0.081, 11.851], [-0.01, 1.385, 9.67], [1.213, 5.63, 10.626], [-3.154, 5.627, 7.49], [1.188, 3.224, 8.248], [1.967, 2.312, 11.091], [-1.22, 3.217, 11.1], [4.361, 2.32, 8.25], [1.936, -0.088, 8.726], [0.505, 2.353, 16.249], [0.475, 3.826, 18.429], [0.507, 5.299, 16.249], [-1.441, 3.827, 17.193], [0.526, 3.823, 14.068], [4.868, 1.429, 14.828], [5.646, 0.518, 17.671], [2.474, 1.422, 17.669], [1.715, 0.521, 14.819], [2.448, 3.826, 15.293]], "layer": [0, 0, 0, 0, 0, 0, 0, 0, 0, 0, 1, 1, 1, 1, 1, 1, 1, 1, 1, 1]}, "run_times": ["r²SCAN+rVV10 relaxation of the lattice in the DFT code, 2 runs (20 atoms): 535 to 648 s each on 16 vCPUs (AMD EPYC, Intel Xeon).", "r²SCAN+rVV10 relaxation, 3 runs (10 to 20 atoms): 36 to 206 s each on 16 vCPUs (AMD EPYC, Intel Xeon).", "r²SCAN+rVV10 single points, 13 runs (20 atoms): 50 to 1,019 s each on 16 vCPUs (AMD EPYC, Intel Xeon).", "r²SCAN+rVV10 band edges, 4 runs (10 to 20 atoms): 18 to 42 s each on 16 vCPUs (AMD EPYC).", "r²SCAN spin–orbit band edges (10 atoms): 137 s on 16 vCPUs (AMD EPYC).", "HSE06 band edges, 2 runs (10 to 20 atoms): 52 to 211 s each on 16 vCPUs (AMD EPYC, Intel Xeon).", "r²SCAN spin–orbit band edges (20 atoms): 248 s on 60 vCPUs (AMD EPYC)."]}